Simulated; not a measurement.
{"formula": "La2Pt4Al5", "space_group": "Fmmm", "property": "orbital make-up of the electronic states", "method": {"name": "r²SCAN, with Löwdin's projections of the states", "program": "our DFT code", "known_error": "In our tests on 61 crystals, our DFT code and VASP agreed within 0.05 eV on a centre and 1 point on a share nine times in ten, but another choice of orbitals often changes a share by 10 to 60% of itself, and typically moves a centre by 0.1 eV, or by 0.3 for an early metal's d and 0.7 for a metal's p."}, "notes": ["Our DFT code projects the states on free atoms' orbitals, made orthogonal by Löwdin's method, and our own script averages over energy, so counts and shares are approximate.", "A shell's centre is the mean energy of the middle 80% of its filled states, over all its element's atoms, and its marks are the means around their 10% and 90% points. Its count includes its share of the bonds, so a formally empty shell has one too.", "Energies are from the Fermi level, and states are counted down to −12 eV, or −17 for La 5d and Al 3p. A shell may have gaps between its marks, so its centre is a mean and needn't be a level. Weight in a distant band can pull a mark far out, and the centre too.", "Densities of states are of both spins, and are converged to about 5%, except beside narrow peaks and in dips. Those at the Fermi level are averaged over about 0.1 eV, so beside a steep edge they take in its tail.", "The rest of the states lies in shells that aren't named, such as most elements' outer s, or in no orbital, as between the atoms. Most metals' empty p shells aren't projected on, so their neighbours' counts and shares take in part of that weight.", "The d shell of La is wide enough to take in part of the neighbours' states, so its weight in the filled states and at the Fermi level can be too high.", "The f shell of La is empty in the free atom, so its count is mixed in from other states, and its weight in the filled states and at the Fermi level depends much on the projection.", "These states are calculated without spin–orbit coupling, which would split Pt 5d."], "values": {"filled_shells": {"La 5d": {"electrons_per_atom": 2.1, "centre_eV": -2.62, "lower_mark_eV": -6.3, "upper_mark_eV": -0.4}, "La 4f": {"electrons_per_atom": 0.2, "centre_eV": -2.15, "lower_mark_eV": -5.0, "upper_mark_eV": -0.3}, "Pt 5d": {"electrons_per_atom": 9.0, "centre_eV": -3.76, "lower_mark_eV": -5.3, "upper_mark_eV": -2.0}, "Al 3p": {"electrons_per_atom": 2.2, "centre_eV": -3.56, "lower_mark_eV": -7.6, "upper_mark_eV": -0.5}}, "states_at_the_fermi_level_per_eV_per_atom": 0.34, "mean_states_per_eV_per_atom_in_ranges_from_the_fermi_level": {"−1.5 to 0 eV": 0.44, "−0.3 to 0 eV": 0.41, "0 to 0.3 eV": 0.36, "0 to 1.5 eV": 0.39}, "shares_at_the_fermi_level_percent": {"Al 3p": 40, "La 5d": 24, "Pt 5d": 20, "La 4f": 4, "the rest": 12}, "states_at_the_fermi_level_per_eV_per_atom_of_its_element": {"La 5d": 0.44, "La 4f": 0.07, "Pt 5d": 0.19, "Al 3p": 0.29}}, "structure": {"cell": {"a": 5.57, "b": 9.763, "c": 15.709}, "sites": [["La", "8i", 0, 0, 0.3632], ["Pt", "16m", 0, 0.1541, 0.1317], ["Al", "4a", 0, 0, 0], ["Al", "8e", 0.25, 0.25, 0], ["Al", "8f", 0.25, 0.25, 0.25]], "relaxed_in": "r²SCAN", "starting_structure": "a calculated one from the Alexandria database"}, "ground_state": {"method": "r²SCAN", "program": "our DFT code", "energy_above_hull_meV_per_atom": 84, "magnetic_order": "none"}, "notes_on_the_results": {"notes": ["Within 1.5 eV of the Fermi level the density of states, per eV and atom and averaged over about 0.1 eV, is highest (0.59) at −0.55 eV. Within 1.5 eV of the Fermi level it is lowest (0.24) at −1.45 eV."]}, "run_times": {"this_property": ["Our DFT code, r²SCAN single point with density of states (11 atoms, 8×8×8 k-mesh, 14×14×14 k-mesh for the density of states): 24 s on 16 vCPUs (AMD EPYC)."]}}